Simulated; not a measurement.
{"material": "amorphous In₅₁Si₂₇Ge₂₂ oxide", "nominal_atomic_percent": {"Ge": 8.01, "In": 18.58, "O": 63.57, "Si": 9.84}, "how_its_cells_were_made": "The learned potential PET-MAD-S 1.6 cooled 6 melts of about 99 atoms (starting temperature 3700 to 4000 K) at 81 to 89 K/ps, with its pressure corrected to DFT's, to 45% of their starting temperature, and then to 300 K in a few ps. VASP, in r²SCAN+rVV10 without spin, then relaxed each glass's atoms and volume at 0 K. Springs kept the hot anions from pairing. So fast a quench leaves more disorder than a real glass has, and the composition may really crystallise or unmix.", "cell": "Number 4 of 6. One cell's values scatter about the glass's.", "atoms_in_the_cell": {"Ge": 8, "In": 20, "O": 66, "Si": 10}, "structure": {"method": "A learned potential's quench, last relaxed in r²SCAN+rVV10 by our DFT code.", "cubic_cell_side_angstrom": 11.088, "positions_angstrom": {"Ge": [[3.89, 5.37, 5.29], [10.83, 7.65, 8.02], [0.37, 9.58, 1.69], [10.68, 0.79, 6.94], [7.24, 9.24, 3.9], [1.1, 6.11, 1.5], [3.35, 2.24, 9.49], [9.07, 3.33, 3.75]], "In": [[8.22, 10.96, 9.13], [7.52, 0.92, 5.59], [1.08, 10.41, 9.62], [8.5, 3.12, 8.49], [4.7, 10.37, 9.99], [5.46, 2.41, 7.68], [6.57, 0.28, 1.31], [8.35, 6.44, 6.63], [8.7, 2.75, 0.64], [5.4, 5.46, 9.26], [10.39, 9.3, 5.0], [4.17, 5.67, 2.02], [2.14, 5.13, 8.17], [9.7, 7.31, 10.65], [6.43, 7.75, 0.92], [1.65, 1.73, 0.97], [2.4, 8.23, 4.09], [9.32, 6.6, 2.71], [5.23, 2.82, 4.15], [3.25, 8.2, 7.6]], "O": [[10.82, 8.78, 9.39], [4.87, 1.25, 9.35], [1.13, 4.18, 9.69], [1.18, 8.92, 5.5], [7.53, 1.3, 7.64], [5.63, 1.77, 5.81], [8.67, 0.73, 1.49], [3.6, 6.05, 6.87], [6.56, 6.91, 7.5], [9.43, 4.11, 10.14], [3.84, 3.86, 8.8], [8.26, 6.8, 0.94], [6.13, 6.3, 2.55], [6.49, 2.38, 0.7], [1.15, 0.73, 6.18], [0.3, 6.59, 2.97], [5.15, 9.04, 8.34], [6.59, 3.99, 8.41], [2.59, 0.94, 2.57], [10.59, 10.46, 3.04], [1.86, 8.99, 2.28], [3.38, 6.4, 3.92], [10.83, 5.57, 0.47], [4.28, 7.48, 0.84], [2.3, 4.9, 1.62], [6.41, 7.33, 9.95], [2.97, 9.15, 10.18], [8.85, 8.44, 3.9], [5.33, 4.79, 0.16], [3.06, 1.8, 7.66], [2.01, 1.25, 10.04], [4.01, 9.93, 3.56], [9.54, 11.02, 5.94], [6.68, 9.37, 2.24], [10.2, 2.48, 6.97], [4.43, 10.77, 0.99], [8.61, 1.66, 9.99], [8.87, 4.16, 2.23], [3.59, 6.7, 9.44], [4.86, 3.7, 2.35], [6.73, 10.28, 10.6], [3.56, 3.7, 5.09], [5.28, 0.99, 2.97], [11.07, 2.91, 0.65], [9.96, 1.81, 3.5], [10.26, 8.44, 1.21], [8.1, 10.95, 3.81], [3.96, 8.59, 5.68], [0.77, 4.64, 6.73], [6.41, 7.82, 4.64], [3.72, 0.09, 5.81], [0.6, 10.87, 0.53], [3.75, 2.63, 0.21], [9.92, 7.83, 6.51], [5.68, 5.26, 4.98], [7.88, 9.08, 8.36], [8.13, 5.87, 4.41], [6.18, 10.2, 5.14], [10.5, 0.18, 8.54], [1.69, 7.21, 0.22], [2.43, 10.26, 7.92], [9.09, 4.58, 6.98], [1.41, 7.19, 7.94], [10.29, 4.1, 4.72], [9.7, 6.51, 8.75], [7.57, 2.75, 4.42]], "Si": [[6.55, 8.19, 8.53], [9.36, 0.44, 2.92], [2.59, 0.45, 6.9], [3.96, 0.13, 2.48], [6.57, 6.3, 4.11], [3.14, 7.63, 10.75], [5.15, 3.3, 0.79], [10.49, 4.0, 6.33], [4.54, 9.99, 5.12], [10.97, 4.16, 10.67]]}}, "density": {"method": "The volume that VASP's r²SCAN+rVV10 gave after the learned potential's quench.", "known_error": "It was 4% from the measured density (root mean square) in 45 oxide glasses and dense films.", "g_per_cm3": 5.13}, "thermal_conductivity": {"method": "Calculated by the harmonic theory of Allen and Feldman, in r²SCAN+rVV10 without spin, by our plane-wave PAW DFT code. That relaxed the cell's atoms again at its volume, to 0.003 eV/Å, and found its force constants by perturbation theory, at 500 eV and Γ. They were interpolated to 4×4×4 wavevectors, with the long-ranged forces of the Born charges. A mode's diffusivity sums its couplings to the others by the heat flux, and we gave that sum's delta function a Gaussian's standard deviation of 1.1 meV, which is four spacings of the lower half of the modes. The modes have Bose–Einstein statistics, and the structure is frozen at every temperature. Anharmonicity, the long free paths of sound waves, any electrons' heat and a film's interfaces are left out.", "known_error": "It usually reads low, and it failed its check on films. For about 55 bulk oxide glasses at room temperature, it gave a median 0.8 of the measured value, and 0.65 to 1.1 for eight in ten. About a quarter of those were measured as diffusivities, which we multiplied by our own heat capacities. For 19 oxide and nitride films the median was 0.8 too, but that range was 0.5 to 1.6, and it predicted the changes between one laboratory's films no better than assuming none. In–Zn and In–Ga–Zn oxides read 0.45 to 0.75, and no oxide of Hf or Zr could be checked. Other temperatures are nearly unchecked, and the cold values can be much lower still, as Si₃N₄'s was at 100 K.", "at_300_k_w_per_m_k": 0.611, "along_x_y_and_z_at_300_k_w_per_m_k": [0.595, 0.61, 0.628], "by_temperature_w_per_m_k": {"100 K": 0.37, "150 K": 0.471, "200 K": 0.535, "250 K": 0.579, "300 K": 0.611, "400 K": 0.652, "500 K": 0.676, "600 K": 0.691}}, "dielectric_response": {"method": "Perturbation theory in r²SCAN+rVV10 by our DFT code, on a shifted 2×2×2 mesh, with the ions' part from the harmonic modes at Γ. One soft mode can dominate that part in a cell.", "known_error": "These weren't themselves checked against measurements. In 356 oxide cells both constants were a median 2% above those of a method in VASP, whose static constant erred by about 25% against measured oxides. That one was 1.6 to 1.8 times too high for five of nine films with much La or Zr, and only 0.4 to 0.6 of the four highest measured constants, those of Nb₂O₅, SrTa₂O₆, LaLuO₃ and a bismuth borate.", "electronic_dielectric_constant": 3.42, "static_dielectric_constant": 11.5, "mean_born_charges_e": {"Ge": 3.3, "In": 3.28, "O": -1.89, "Si": 3.26}}, "run_times": ["r²SCAN+rVV10 relaxation, perturbation theory with a field and Allen–Feldman sums in our DFT code (104 atoms): 654 s on 16 vCPUs (AMD EPYC)."]}